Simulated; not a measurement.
{"formula": "Ca2ZnO3", "space_group": "Immm", "property": "refractive index and optical absorption", "method": {"name": "r²SCAN by independent particles, moved to HSE06's gap, without excitons, local fields, phonons or spin–orbit coupling", "program": "dft", "known_error": "In our tests on 54 crystals with direct gaps over 1.2 eV, it missed the refractive index measured below the gap by 3% on average, while Abbe numbers were about a quarter too high, and absorption near the edge was often only half the measured."}, "notes": ["Coordinates of k are in the reciprocal axes of the conventional cell.", "The remaining notes are on the crystal's structure and ground state.", "The gap in r²SCAN is typically 20 to 30% too narrow, by our tests."], "structure": {"cell": {"a": 3.251, "b": 4.703, "c": 9.702}, "sites": [["Ca", "4i", 0, 0, 0.3353], ["Zn", "2a", 0, 0, 0], ["O", "2d", 0.5, 0, 0.5], ["O", "4j", 0.5, 0, 0.1529]], "relaxed_in": "r²SCAN", "starting_structure": "a calculated one from the Alexandria database"}, "values": {"refractive_index_at_long_wavelengths": 1.92, "electronic_permittivity": 3.68, "refractive_index_at_589_nm": 1.95, "refractive_index_at_589_nm_by_polarisation": {"along a": 1.97, "along b": 1.96, "along c": 1.94}, "birefringence_at_long_wavelengths": 0.024, "birefringence_at_589_nm": 0.026, "abbe_number": 36, "onset_of_direct_absorption_at_1_per_μm_eV": 4.77, "onset_above_band_gap_eV": 0.32, "onset_of_direct_absorption_at_10_per_μm_eV": 5.4, "direct_absorption_at_589_nm_per_μm": 0, "efficiency_of_an_ideal_solar_cell_0.5_μm_thick_by_direct_absorption_percent": 0.0}, "ground_state": {"method": "r²SCAN", "program": "dft", "energy_above_hull_meV_per_atom": 90, "magnetic_order": "none"}, "notes_on_the_results": {"notes": ["Every transition is moved up by 1.02 eV, which makes the least direct gap 4.70 eV, as in HSE06. The band gap in HSE06 is 4.45 eV, and without phonons nothing is absorbed between the two.", "The transition across r²SCAN's least direct gap, at a point near k = (0, 0, 0.07), is weak: its Kane energy 2|p|²/m is 0.30 eV, as a mean over polarisations (0.91 along a, 0.00 along b and 0.00 along c). The first transition at that point whose mean Kane energy is 1 eV or more lies 0.13 eV higher.", "The polarisations' onsets lie close together: their spread, from where one reaches 1 per μm to where all do, is 0.07 eV.", "Up to 12 eV, the mean ε₂, smoothed, has peaks of 4.9 at 7.5 eV, 3.8 at 9.1 eV and 4.7 at 11.6 eV.", "The onsets share the error of HSE06's gap. In our tests on crystals other than halides to which it gave 4 to 6 eV, HSE06 missed 14 measured band gaps by 0.4 eV on average, nearly always too narrow, and 28 edges of absorption by as much, either way.", "The remaining notes are on the crystal's structure and ground state.", "The crystal's relaxation began in space group C2/m with 6 atoms in the primitive cell, and ended within 0.03 Å of the higher symmetry of space group Immm."]}, "run_times": {"this_property": ["HSE06 single point with band energies (6 atoms, 75 k-points, bands at 8 k-points): 10 s on 16 vCPUs (AMD EPYC).", "r²SCAN single point with independent-particle optics, 2 runs (6 atoms, 192 k-points): 8 s (1 k-point for the optics, 21 empty bands) and 3.3 min (28 empty bands) on 4 vCPUs (AMD EPYC).", "Together these used 16 vCPU-minutes."]}}